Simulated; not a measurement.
{"formula": "Ti6RuTe2", "space_group": "P-62m", "property": "Mössbauer parameters", "of": {"nucleus": "99Ru"}, "method": {"name": "r²SCAN", "program": "dft", "known_error": "In our tests its isomer shifts missed 11 measured ones by 0.06 mm/s on average, of a range of 1.9."}, "notes": ["The parameters are for atoms at rest. Velocities are for the γ ray of 89.4 keV. The coupling is eQVzz, for the excited level's tabulated quadrupole moment Q of +231 mb (Stone, IAEA, INDC(NDS)-0833, 2021).", "The isomer shift is against Ru metal, from the density at the nucleus by a straight line that is fitted to the measured shifts of 11 sites. Four of those are complex ions, which we calculated in salts of our own choice. We haven't compared this nucleus's calculated couplings with measured ones.", "Spin–orbit coupling is left out, which can move the gradients at and beside Te. In our tests it moved some heavy elements' by next to nothing, and Bi's in Bi₂Se₃ by over half."], "values": {"sites": {"Ru": {"isomer_shift_mm_per_s": 0.36, "quadrupole_coupling_mm_per_s": 1.42, "Vzz_1e21_V_per_m2": 18.4, "asymmetry": 0, "Vzz_axis": "along c"}}}, "structure": {"cell": {"a": 7.343, "c": 3.436}, "sites": [["Ti", "3f", 0.4008, 0, 0], ["Ti", "3g", 0.7518, 0, 0.5], ["Ru", "1a", 0, 0, 0], ["Te", "2d", "1/3", "2/3", 0.5]], "relaxed_in": "r²SCAN", "starting_structure": "a calculated one from the Open Quantum Materials Database"}, "ground_state": {"method": "r²SCAN", "program": "dft", "energy_above_hull_meV_per_atom": 110, "magnetic_order": "none"}, "notes_on_the_results": {"notes": ["By Löwdin's projections, Ru's d orbitals hold 7.41 electrons, and dxy + dx²−y² − (dxz + dyz)/2 − dz² is +0.05, with z along the axis of Vzz. These counts move charge from anions to cations, so they compare only between sites with like neighbours, and to about 0.03 electron. A positive imbalance makes Vzz more positive, but uneven p orbitals, which aren't counted, often outweigh it."]}, "run_times": {"this_property": ["r²SCAN single point with electric field gradients (9 atoms, 2,904 k-points): 22 s on 16 vCPUs (AMD EPYC).", "r²SCAN single point with electric field gradients (9 atoms, 1,539 k-points): 45 s on 4 vCPUs (AMD EPYC).", "r²SCAN single point (9 atoms, 686 k-points): 35 s on 4 vCPUs (AMD EPYC).", "Together these used 11 vCPU-minutes."]}}